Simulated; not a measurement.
{"formula": "PaCo5P2", "space_group": "Immm", "property": "Bader charges", "method": {"name": "r²SCAN, with Bader's analysis of the density", "program": "our DFT code", "known_error": "In our tests on over 100 crystals, our DFT code's and VASP's mean charges of an element differed by 0.01 e in the median, and by about 0.3 e at most, in perchlorates, where our DFT code's match a calculation with all the electrons."}, "notes": ["A Bader charge is not an oxidation state: in a salt it's usually smaller, and in an alloy it also counts how the atoms share the space.", "Our own script averages the atoms' charges, and gives any maximum of the density on a bond between two like atoms of a non-metal or metalloid to those atoms.", "Electrons between the atoms, as in an electride, count as an atom's unless the density has a maximum there.", "The values leave out spin–orbit coupling.", "The remaining notes are on the crystal's structure and ground state.", "Few compounds of Pa have been made, so a missing competing phase is likelier than usual.", "r²SCAN puts the magnetic metals Cr, Fe and Co too low in energy beside many of their compounds, so one that has been made can seem unstable, most of all where that element is among its competing phases.", "DFT can miss strong correlation in the 5f bands of protactinium, so the real states at the Fermi level may be quite different."], "caution": "The crystal's structure or ground state is in some doubt; see the notes after the results.", "values": {"mean_charges_e": {"Pa": 1.72, "Co": -0.08, "P": -0.65}, "mean_basin_volumes_Å3": {"Pa": 18.3, "Co": 10.9, "P": 12.8}}, "structure": {"cell": {"a": 3.589, "b": 6.246, "c": 8.77}, "sites": [["Pa", "2a", 0, 0, 0], ["Co", "2d", 0.5, 0, 0.5], ["Co", "8l", 0, 0.1951, 0.3539], ["P", "4j", 0.5, 0, 0.2593]], "relaxed_in": "r²SCAN", "starting_structure": "a calculated one from the Open Quantum Materials Database"}, "ground_state": {"method": "r²SCAN", "program": "our DFT code", "energy_above_hull_meV_per_atom": 72, "magnetic_order": "ferrimagnetic", "kind_of_order_is_decided_in_this_method": false}, "notes_on_the_results": {"notes": ["The remaining notes are on the crystal's structure and ground state.", "The magnetic order is undecided, since the lowest states are too close to rank with confidence. DFT often gives a metal weak moments that the real one lacks, so this one's may not be real."]}, "run_times": {"this_property": ["Our DFT code, r²SCAN single point with Bader charges (8 atoms, 864 k-points, spin-polarised): 55 s on 16 vCPUs (Intel Xeon)."]}}